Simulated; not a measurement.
{"formula": "K4Al3Si3O12", "space_group": "P-43n", "property": "Bader charges", "method": {"name": "r²SCAN, with Bader's analysis of the density", "program": "our DFT code", "known_error": "In our tests on over 100 crystals, our DFT code's and VASP's mean charges of an element differed by 0.01 e in the median, and by about 0.3 e at most, in perchlorates, where our DFT code's match a calculation with all the electrons."}, "notes": ["A Bader charge is not an oxidation state: in a salt it's usually smaller, and in an alloy it also counts how the atoms share the space.", "Our own script averages the atoms' charges, and gives any maximum of the density on a bond between two like atoms of a non-metal or metalloid to those atoms.", "Electrons between the atoms, as in an electride, count as an atom's unless the density has a maximum there.", "The remaining notes are on the crystal's structure and ground state.", "Without a U, r²SCAN can turn an insulating oxide or halide with moments into a metal.", "r²SCAN can give a metal moments that are too large, or that the real one lacks, and can choose the wrong order."], "caution": "The crystal's structure or ground state is in some doubt; see the notes after the results.", "values": {"mean_charges_e": {"K": 0.81, "Al": 2.59, "Si": 3.34, "O": -1.71}, "mean_basin_volumes_Å3": {"K": 25.4, "Al": 3.5, "Si": 2.8, "O": 19.8}, "electrons_outside_the_atoms_per_formula_unit": 0.49}, "structure": {"cell": {"a": 9.272}, "sites": [["K", "8e", 0.1849, 0.1849, 0.1849], ["Al", "6c", 0.25, 0.5, 0], ["Si", "6d", 0.25, 0, 0.5], ["O", "24i", 0.0227, 0.3558, 0.6536]], "relaxed_in": "r²SCAN", "starting_structure": "a calculated one from the Materials Project"}, "ground_state": {"method": "r²SCAN", "program": "our DFT code", "energy_above_hull_meV_per_atom": 16, "magnetic_order": "ferromagnetic", "kind_of_order_is_decided_in_this_method": false}, "notes_on_the_results": {"notes": ["The density has maxima away from the nuclei, whose 0.49 electrons per formula unit belong to no atom.", "The basins leave out 10% of the cell, where the density is under 0.001 electrons per bohr³ or belongs to no atom.", "The remaining notes are on the crystal's structure and ground state.", "The magnetic order is undecided, since a rougher run with opposed spins, which are slight within the atomic spheres, ended near or below parallel spins and wasn't followed up."]}, "run_times": {"this_property": ["Our DFT code, r²SCAN single point with Bader charges (44 atoms, 108 k-points, spin-polarised): 85 s on 16 vCPUs (AMD EPYC)."]}}